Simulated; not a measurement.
{"formula": "Rb4LaNp3Se8", "space_group": "R-3m", "property": "relaxed structure and formation energy", "method": {"name": "r²SCAN+rVV10", "program": "dft", "known_error": "On compounds of Pa to Cm in our tests, with or without rVV10, it missed over 50 measured formation enthalpies by 0.07 to 0.08 eV per atom and 147 volumes by 2.2% on average."}, "notes": ["A learned potential took the relaxation's first steps, and DFT finished it. No distortion of lower symmetry was looked for, except any that an order of spins or orbitals brings, so the crystal may be unstable against one.", "The values with spin–orbit coupling rest on a further run, with no atom moved and the spins started along c. All the others leave it out. With Pa to Cm we haven't tested the coupling's effect on the formation energy against measurement, and it can differ much between functionals and between programs.", "The hull is built from a list of measured and predicted phases of these elements, in the same method. Most of those were relaxed by a learned potential and then loosely by DFT, which in a few left the potential's cell as it was.", "In our tests the cohesive energies of Th to Cm missed by up to 1 eV per atom.", "A label such as Rb1 counts that element's sites, in the structure's order.", "The formation energy is relative to bcc Rb, double hcp La, α-Np and trigonal Se.", "Our list of phases has no other structure of this formula, so none was compared.", "A partly filled 5f shell has several states in r²SCAN, and a calculation can end in one that is up to 0.1 eV per atom above the lowest, with another gap and another ranking of the magnetic orders.", "The moments on neptunium are the spins alone, without the orbital moment, which opposes the spin and is usually as large or larger. The real moments on neptunium, and their order, may be quite different, or they may vanish.", "Neptunium has no stable isotope, so this crystal is radioactive.", "With spin–orbit coupling a gap in r²SCAN+rVV10 is usually too narrow, so it needn't be nearer the real one than the gap without.", "r²SCAN+rVV10 can choose the wrong magnetic order, or give one to a crystal that really has none."], "caution": "Some of these results are doubtful; see the notes after them.", "structure": {"cell": {"a": 8.715, "c": 23.676}, "sites": [["Rb", "3a", 0, 0, 0], ["Rb", "9e", 0.5, 0, 0], ["La", "3b", 0, 0, 0.5], ["Np", "9d", 0.5, 0, 0.5], ["Se", "6c", 0, 0, 0.2337], ["Se", "18h", 0.1645, 0.8355, 0.099]], "relaxed_in": "r²SCAN+rVV10", "before_relaxation": {"source": "a calculated one from the Alexandria database", "space_group": "R-3m", "cell": {"a": 8.707, "c": 23.944}, "sites": [["Rb", "3a", 0, 0, 0], ["Rb", "9e", 0.5, 0, 0], ["La", "3b", 0, 0, 0.5], ["Np", "9d", 0.5, 0, 0.5], ["Se", "6c", 0, 0, 0.2308], ["Se", "18h", 0.1628, 0.8372, 0.1005]]}}, "values": {"formation_energy_eV_per_atom": -1.869, "energy_above_hull_meV_per_atom": 0, "cohesive_energy_eV_per_atom": 4.61, "band_gap_eV": 0.95, "density_g_per_cm3": 5.83, "volume_Å3_per_atom": 32.45, "magnetic_order": "ferromagnetic", "kind_of_order_is_decided_in_this_method": false, "net_moment_μB_per_formula_unit": 12.0, "formation_energy_with_spin_orbit_eV_per_atom": -1.828, "band_gap_with_spin_orbit_eV": 0.48, "dimensions_of_bonding": 3, "is_polar": false, "nearest_neighbours_Å": {"Np–Se": 2.97, "La–Se": 3.01, "Rb–Se": 3.41}, "neighbours": {"Rb1": "6 Se at 3.41 Å [RbSe₆ octahedron, angles 78 to 102°]", "Rb2": "6 Se at 3.45 Å [RbSe₆ octahedron, angles 78 to 102°]", "La": "6 Se at 3.01 Å [LaSe₆ octahedron, angles 86 to 94°]", "Np": "6 Se at 2.97 Å [NpSe₆ octahedron, angles 86 to 94°]", "Se1": "3 Np at 2.97 Å and 3 Rb at 3.45 Å", "Se2": "2 Np at 2.97 Å, 1 La at 3.01 Å and 3 Rb (1 at 3.41 and 2 at 3.45 Å)"}, "lowest_mixture_of_other_formulas": [{"formula": "RbNpSe2", "space_group": "R-3m", "share_of_atoms": 0.75, "formation_energy_eV_per_atom": -1.794, "structure_is_from": "Alexandria"}, {"formula": "RbLaSe2", "space_group": "R-3m", "share_of_atoms": 0.25, "formation_energy_eV_per_atom": -2.088, "structure_is_from": "the Materials Project"}], "energy_above_that_mixture_meV_per_atom": -2}, "notes_on_the_results": {"notes": ["Through its 6 Se, La shares edges with 6 Np. Through its 6 Se, Np shares edges with 2 La and 4 Np. That count leaves out Rb.", "The magnetic order is undecided, since the lowest states are too close to rank with confidence.", "The gap depends on the order: in r²SCAN+rVV10 and on the same k-points, another state, with opposed spins and no net moment, has a gap that is 0.19 eV wider.", "Whether the band gap is direct is left open, since the calculated cell is nearly 4 copies of a smaller one, whose bands it folds together. r²SCAN puts the filled 5f levels of neptunium too high and the empty ones too low, so the real gap may be much wider than r²SCAN's."]}, "run_times": {"relaxation_and_ground_state": ["The learned potential PET-OMat, first guess at the structure, which DFT may not use (16 atoms): 6 s on 4 vCPUs (Intel Xeon).", "r²SCAN+rVV10 single point (16 atoms, 25 k-points, spin-polarised): 91 s on 4 vCPUs (Intel Xeon).", "r²SCAN+rVV10 single point, 10 runs (spin-polarised): from 39 s (16 atoms, 4×4×4 k-mesh, light settings) to 18 min (16 atoms, 256 k-points) on 16 vCPUs (Intel Xeon), summing to 58 min.", "r²SCAN+rVV10 single point (32 atoms, 128 k-points, spin-polarised): 25 min on 32 vCPUs (Intel Xeon).", "r²SCAN+rVV10 relaxation, with its SCF unconverged (16 atoms, 50 k-points, spin-polarised, 1 step): 5.2 min on 16 vCPUs (Intel Xeon).", "r²SCAN+rVV10 relaxation (16 atoms, 50 k-points, spin-polarised, 6 steps): 20 min on 16 vCPUs (Intel Xeon).", "r²SCAN+rVV10 single point, with its SCF unconverged, 2 runs (64 atoms, 64 k-points, spin-polarised): 80 min to 2.1 h each on 32 vCPUs (Intel Xeon).", "r²SCAN+rVV10 single point, with its SCF unconverged (32 atoms, 128 k-points, spin-polarised): 20 min on 16 vCPUs (Intel Xeon).", "r²SCAN+rVV10 single point, out of memory (64 atoms, 64 k-points, spin-polarised): 3 s on 32 vCPUs (Intel Xeon).", "r²SCAN+rVV10 single point with band energies, 3 runs (16 atoms, spin-polarised): from 8.4 min (3×3×3 k-mesh, bands at 9 k-points) to 23 min (256 k-points, bands at 3 k-points) on 16 vCPUs (Intel Xeon), summing to 47 min.", "r²SCAN+rVV10+SOC single point with band energies, 2 runs (16 atoms, 3×3×3 k-mesh): 17 min (bands at 9 k-points) and 27 min (with a search for the band edges over many further k-points) on 16 vCPUs (Intel Xeon).", "Together these used 177 vCPU-hours."]}}